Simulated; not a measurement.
{"formula": "HfTiO4", "space_group": "I4_1/a", "property": "dielectric response", "method": {"name": "r²SCAN perturbation theory, at 0 K", "program": "dft", "known_error": "In our tests against measurements, in r²SCAN, electronic permittivities over 5, in transition metals' compounds, were typically 16% too high (12 crystals), and static ones from 20 to 40 were 16% off (20, mostly measured at room temperature)."}, "notes": ["The indices and the reflectance, at normal incidence, hold well below the gap and above the vibrations, and the polarisability is by Clausius and Mossotti's relation. A single permittivity is a mean over directions, and the single index and the reflectance follow from the mean electronic permittivity. The principal indices are listed lowest first, and the birefringence is their spread.", "Tensors have x along a and y in the plane of a and b, and a Born tensor is that of the atom at its site's listed position, with a row for each direction of the field.", "The listed frequencies are harmonic, at Γ and transverse, with each degenerate set given once. Stability away from Γ wasn't calculated.", "The values leave out spin–orbit coupling.", "The remaining notes are on the crystal's structure and ground state.", "In a wide-gap oxide of Ti, V, Nb, Ta, Mo or W, the gap in r²SCAN is typically 0 to 15% below the measured edge of absorption, by our tests."], "caution": "Some of these results are doubtful; see the notes after them.", "structure": {"origin_choice": 2, "cell": {"a": 4.944, "c": 10.421}, "sites": [["Hf", "4a", 0, 0.25, 0.125], ["Ti", "4b", 0, 0.25, 0.625], ["O", "16f", 0.1862, 0.0172, 0.2885]], "relaxed_in": "r²SCAN", "starting_structure": "a calculated one from the Alexandria database"}, "values": {"static_permittivity": 28.2, "electronic_permittivity": 5.32, "ionic_permittivity": 22.8, "refractive_index": 2.31, "principal_refractive_indices": [2.185, 2.365, 2.365], "birefringence": 0.18, "reflectance_below_the_gap": 0.156, "electronic_polarisability_Å3_per_formula_unit": 8.97, "static_permittivity_tensor": [[34.1, 0, 0], [0, 34.1, 0], [0, 0, 16.3]], "electronic_permittivity_tensor": [[5.59, 0, 0], [0, 5.59, 0], [0, 0, 4.77]], "born_charges_e": [{"site": "Hf", "mean": 5.6, "tensor": [[5.84, 0.16, 0], [-0.16, 5.84, 0], [0, 0, 5.14]]}, {"site": "Ti", "mean": 4.97, "tensor": [[5.44, -0.19, 0], [0.19, 5.44, 0], [0, 0, 4.02]]}, {"site": "O", "mean": -2.64, "tensor": [[-2.63, -1.01, 0.08], [-1.03, -3.01, 0.63], [0, 0.62, -2.29]]}], "infrared_active_frequencies_cm-1": [134, 139, 240, 245, 412, 492, 588, 626], "permittivity_that_each_adds": [0.15, 12.1, 2.42, 2.3, 1.99, 1.06, 2.59, 0.23], "other_optical_frequencies_cm-1": [129, 135, 219, 241, 242, 303, 339, 379, 408, 476, 530, 637, 711, 715, 742, 786], "highest_polar_longitudinal_frequency_cm-1": 837}, "measured": ["Measured on HfTiO4 (orthorhombic, Pbcn): refractive index 2.08 (film, at 550 nm, as deposited, XPS Hf:Ti 0.48:0.52).", "Measured on HfTiO4 (orthorhombic, Pbcn): refractive index 2.2 (film, at 550 nm, annealed, XPS Hf:Ti 0.38:0.62).", "Measured on HfTiO4 (alloy, Pbcn): static permittivity 33 (293 K, dielectric measurement at 1 kHz).", "Measured on HfTiO4 (phase not stated): static permittivity 34.6 (ceramic, furnace-cooled (low) form)."], "ground_state": {"method": "r²SCAN", "program": "dft", "energy_above_hull_meV_per_atom": 19, "magnetic_order": "none"}, "notes_on_the_results": {"notes": ["The k-mesh may be coarse for the vibrations. It wasn't refined further, since a small error in their forces would change the static permittivity by under 4%.", "Of the 22.8 that the ions add to the mean permittivity, 12.1 comes from the vibration at 139 cm⁻¹ (kinetic energy 89% O), 2.59 from that at 588 cm⁻¹ (65% O and 34% Ti) and 2.42 from that at 240 cm⁻¹ (73% O and 25% Hf). The lowest vibration that adds 0.1 or more is at 134 cm⁻¹ (51% Ti, 35% O and 13% Hf), and adds 0.15. The polar vibrations' mean frequency, weighted by what each adds and taken over inverse squares, is 176 cm⁻¹.", "The lowest optical vibration's kinetic energy is 88% Hf, and the highest one's 100% O.", "The structure's symmetry forbids piezoelectricity."]}, "run_times": {"this_property": ["r²SCAN DFPT Γ-point phonons, permittivity and Born charges with their ground state (12 atoms, 75 k-points, further k-points of its own for the field's response): 19 s on 16 vCPUs (AMD EPYC)."]}}